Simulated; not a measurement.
{"formula": "Bi2O2(TeO3)", "space_group": "Aem2", "property": "point defect", "of": {"defect": "Te vacancy"}, "method": {"name": "r²SCAN+rVV10 supercell at one k-point, searched from several starting structures in PBEsol, corrected for its size, and set against HSE06's band edges", "program": "VASP 6.6.1, with our DFT code for the band edges and the permittivity, and pydefect 0.10.1 for the correction", "known_error": "This sort of defect wasn't checked systematically, but donors' levels deeper than 0.1 eV were 0.4 eV from measured ones on average, and anion vacancies' 0.6 eV; formation energies were 0.5 eV off for Schottky and Frenkel pairs, nearly all in halides, and a like calculation of neutral oxygen vacancies was 0.8 eV off."}, "notes": ["Charges from +2 to −4 were calculated, in a supercell of 96 atoms whose images lie 11.5 Å apart. There, at one mean-value k-point, away from Γ, VASP relaxed 50 defect structures with PBEsol, and then, with r²SCAN+rVV10, the best at each charge that the defect held. A relaxation stops, often at its first step in the second functional, once it is predicted to gain under 4 meV more in the first or 8 meV in the second, and that gain is counted. One that runs out of steps may have up to 50 meV left. The size correction (after Kumagai and Oba) uses a static permittivity of 17 to 51 by axis.", "Each charge's spin was chosen at a k-point that splits degenerate levels, and in PBEsol unless another came close there, so a higher one may be the true one. Only the nearest neighbours are listed, so longer bonds may be left out. In such a compound of Bi, HSE06's gap may be too wide as well as too narrow, and the levels' depths err with it. The edges' error also passes into the formation energies of charged states, and of those with a shallow or localised carrier.", "The remaining notes are on the crystal's structure and ground state.", "Without spin–orbit coupling, a wide gap in r²SCAN+rVV10 of an oxide of Bi is typically within about 10% of the measured edge of absorption."], "caution": "Some of these results are doubtful; see the notes after them.", "values": {"host_band_gap_eV": 3.14, "stable_charges": [2, 1, -1, -4], "further_charges_may_be_stable": true, "transition_levels": [{"charges": "+2/+1", "above_valence_band_eV": 1.23, "below_conduction_band_eV": 1.91}, {"charges": "+1/-1", "above_valence_band_eV": 1.38, "below_conduction_band_eV": 1.76}, {"charges": "-1/-4", "above_valence_band_eV": 1.59, "below_conduction_band_eV": 1.55}], "formation_energy_with_fermi_level_at_valence_band_top_eV": {"+2": 2.41, "+1": 3.64, "0": 5.13, "-1": 6.4, "-2": 8.01, "-4": 11.17}, "formation_energy_with_fermi_level_in_mid_gap_eV": 4.83, "growth_for_these_energies": {"favours_the_defect": "most", "chemical_potentials_from_elements_at_0_K_eV": {"Te": -0.4}, "in_equilibrium_with": ["solid Bi₆Te₂O₁₅"]}, "opposite_growth": {"chemical_potentials_from_elements_at_0_K_eV": {"Te": 0.0}, "in_equilibrium_with": ["elemental Te"], "adds_to_formation_energy_eV": 0.4}, "unpaired_electrons": {"+2": 2, "+1": 1, "-1": 1, "-4": 0}, "capture_of_a_carrier": {"charge_before": -2, "captures": "hole", "zero_phonon_line_eV": 1.6, "relaxation_energy_eV": 0.82, "mean_phonon_energy_meV": 47, "huang_rhys_factor": 17.3, "classical_barrier_to_nonradiative_capture_eV": 0.19, "emission_peak_if_radiative_eV": 0.78, "emission_width_at_300_K_eV": 0.55}}, "structure": {"cell": {"a": 11.542, "b": 16.442, "c": 5.497}, "sites": [["Bi", "4c", 0.1208, 0.25, 0], ["Bi", "4c", 0.3763, 0.25, 0.4822], ["Bi", "8d", 0.1088, 0.085, 0.4682], ["Te", "8d", 0.3685, 0.0797, 0.9602], ["O", "4a", 0, 0, 0.2671], ["O", "4c", 0.2095, 0.25, 0.3492], ["O", "8d", 0.0186, 0.1606, 0.1884], ["O", "8d", 0.2349, 0.0454, 0.1216], ["O", "8d", 0.2965, 0.1593, 0.7682], ["O", "8d", 0.4336, 0.1449, 0.2061]], "relaxed_in": "r²SCAN+rVV10", "starting_structure": "a measured one from the Crystallography Open Database"}, "ground_state": {"method": "r²SCAN+rVV10", "program": "our DFT code", "energy_above_hull_meV_per_atom": 0, "magnetic_order": "none"}, "notes_on_the_results": {"notes": ["Aligned by the mean electrostatic potential, HSE06's valence-band top lies 0.45 eV below r²SCAN+rVV10's, and its conduction-band bottom 0.23 eV above r²SCAN+rVV10's, whose gap is 2.47 eV with the supercell's settings. These values leave out spin–orbit coupling, which narrows the ground state's gap by 0.07 eV. Unless it is said below, a deep level stays put while those edges move, so its depth changes by that edge's shift.", "The level (+1/−1) takes more than one electron at once (negative U), and there the charge 0 lies 0.10 eV higher. The level (−1/−4) takes more than one electron at once (negative U), and there the charge −2 lies 0.01 eV higher and −3 lies 0.28 eV higher with its hole self-trapped (and its self-interaction taken out).", "At a charge of −4, its 3 nearest O (at first 1.87 Å away) move by 0.5 to 0.7 Å outwards. At a charge of −1, with one unpaired electron and 92% of the atoms' spin on two O, one O atom nearby moves 1.2 Å, and then has 1 O at 1.32 Å, while one other O atom moves 0.8 Å away from the site. At a charge of +1, with one unpaired electron and 93% of the atoms' spin on two O, one O atom nearby moves 2.2 Å, and then has 1 Te at 1.79 Å, while one other O atom moves 1.3 Å, and two O have formed a bond of 1.31 Å. At a charge of +2, with two unpaired electrons and 92% of the atoms' spin on two O, one O atom nearby moves 2.1 Å, and then has 1 Te at 1.82 Å, while one other O atom moves 1.2 Å towards the site, and two O have formed a bond of 1.24 Å.", "At a charge of −2 the defect can capture a hole from the valence-band top, which frees 1.60 eV. The atoms then move, by 4.3 amu^½ Å in mass-weighted distance, and give 0.82 eV to phonons, so the emission peaks at 0.78 eV. Of that relaxation, 0.16 eV is the correction for the cell's size, mostly for the ions' polarisation beyond it. The motion and its forces are only those within the cell. By the forces that set off that motion, the phonons' mean energy is 47 meV, and so the Huang–Rhys factor is 17. That makes the band 0.46 eV wide at half its height in the cold, and 0.55 eV at 300 K. The two states' parabolas cross 0.19 eV up, which is the classical barrier to capture without light. Any error in HSE06's gap passes into these energies. This capture is at the level (−1/−2), 1.60 eV above the valence-band top and 1.54 eV below the conduction-band bottom. That isn't among the levels above, since the state at a charge of −2 misses being stable by 0.01 eV where it comes nearest. In that state, one O atom nearby moves 1.3 Å, and then has 1 O at 1.47 Å, while one other O atom moves 0.8 Å away from the site. Stiff modes rule the phonons' mean energy, so the Huang–Rhys factor is a lower bound. The hole is taken from its band's edge, though by this method it first traps itself in this crystal, by perhaps 0.29 eV, which would lower the zero-phonon line by as much. In our tests in GaN, this method's emission peaks were 0.15 to 0.9 eV too low.", "At a charge of 0 at least one starting structure didn't settle, or rearranged the whole cell, and is left out. At a charge of −2 or above, the vacancy's holes can bond the anions around it in many ways. So further starting structures brought those anions together, or moved one towards the empty site. The most promising new structures, if any, were also relaxed in r²SCAN+rVV10, and count where it finds them clearly lower. A still lower one isn't ruled out.", "With the Fermi level at the valence-band top, the formation energy is 9.86 eV at a charge of −3. By these runs that charge is never stable.", "O₂ is taken as no richer than at 1000 K and 1 bar, and all else is at 0 K. With the Fermi level less than 0.35 eV below the conduction-band bottom its energy is below zero, so it would form until it had pushed the Fermi level back."]}, "run_times": {"this_property": ["Our DFT code, r²SCAN single point (32 atoms, 24 k-points): 40 s on 4 vCPUs (Intel Xeon 6975P-C).", "Our DFT code, r²SCAN single point (32 atoms, 96 k-points): 19 s on 16 vCPUs (AMD EPYC).", "Our DFT code, r²SCAN single point with band energies, 3 runs (32 atoms): from 35 s (48 k-points, bands at 4 k-points) to 1.9 min (24 k-points, bands at 28 k-points) on 4 vCPUs, summing to 3.4 min.", "Our DFT code, HSE06 single point with band energies (32 atoms, 24 k-points, bands at 1 k-point): 2.4 min on 32 vCPUs (AMD EPYC).", "Our DFT code, r²SCAN DFPT Γ-point phonons, permittivity and Born charges with their ground state (32 atoms, 45 k-points, further k-points of its own for the field's response): 11 s on one H100 GPU.", "Our DFT code, r²SCAN DFPT Γ-point phonons with their ground state (32 atoms, 120 k-points): 6.2 min on 16 vCPUs (AMD EPYC).", "pydefect, finite-size charge corrections, 53 runs: 2 to 8 s each on 4 vCPUs, summing to 2.6 min.", "Its runs, timed or not, include those on the perfect crystal, and any on an element, but not those behind its hull of competing phases."]}}